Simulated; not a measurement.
{"formula": "AgBi2Se3F", "space_group": "P2_1/m", "property": "electronic permittivity and Born charges", "method": {"name": "HSE06 perturbation theory, with the ions held, on the structure from r²SCAN", "program": "dft", "known_error": "In our tests of HSE06 on 19 crystals without moments, the electronic permittivity was typically 2% from the measured one, and at worst 35% too low."}, "notes": ["The indices and the reflectance, at normal incidence, hold well below the gap and above the vibrations, and the polarisability is by Clausius and Mossotti's relation. A single permittivity is a mean over directions, and the single index and the reflectance follow from the mean electronic permittivity. The principal indices are listed lowest first, and the birefringence is their spread.", "Tensors have x along a and y in the plane of a and b, and a Born tensor is that of the atom at its site's listed position, with a row for each direction of the field. An element's sites are numbered in the structure's order.", "The structure's stability wasn't tested in HSE06.", "The remaining notes are on the crystal's structure and ground state.", "The ground state's two gaps alone don't show whether spin–orbit coupling has inverted the bands.", "r²SCAN puts Cu's and Ag's filled d levels too high, so such a compound's gap is typically 0.6 to 1.1 eV too narrow, and can close.", "With spin–orbit coupling a gap in r²SCAN is usually too narrow, unless the bands are inverted, so it needn't be nearer the real one than the gap without."], "caution": "Some of these results are doubtful; see the notes after them.", "structure": {"cell": {"a": 6.891, "b": 4.184, "c": 12.413, "beta": 104.92}, "sites": [["Ag", "2e", -0.0389, 0.25, 0.3668], ["Bi", "2e", 0.2254, 0.25, 0.9384], ["Bi", "2e", 0.4481, 0.25, 0.3461], ["Se", "2e", 0.0752, 0.25, 0.1481], ["Se", "2e", 0.3115, 0.25, 0.7233], ["Se", "2e", 0.7596, 0.25, 0.5522], ["F", "2e", 0.609, 0.25, 1.0165]], "relaxed_in": "r²SCAN", "starting_structure": "a calculated one from the Open Quantum Materials Database"}, "values": {"electronic_permittivity": 13.1, "refractive_index": 3.61, "principal_refractive_indices": [3.199, 3.608, 3.99], "birefringence": 0.791, "reflectance_below_the_gap": 0.321, "electronic_polarisability_Å3_per_formula_unit": 33.1, "electronic_permittivity_tensor": [[12.5, 0, -2.8], [0, 13.0, 0], [-2.8, 0, 13.7]], "born_charges_e": [{"site": "Ag", "mean": 1.84, "tensor": [[1.95, 0, -0.09], [0, 1.93, 0], [-0.17, 0, 1.63]]}, {"site": "Bi1", "mean": 5.87, "tensor": [[5.95, 0, -1.64], [0, 5.29, 0], [-1.32, 0, 6.36]]}, {"site": "Bi2", "mean": 5.67, "tensor": [[5.2, 0, -0.29], [0, 6.71, 0], [-0.01, 0, 5.09]]}, {"site": "Se1", "mean": -3.47, "tensor": [[-3.15, 0, 0.03], [0, -2.46, 0], [0.13, 0, -4.79]]}, {"site": "Se2", "mean": -3.91, "tensor": [[-3.98, 0, 2.45], [0, -4.17, 0], [2.84, 0, -3.58]]}, {"site": "Se3", "mean": -3.48, "tensor": [[-3.01, 0, 0.58], [0, -4.01, 0], [0.14, 0, -3.42]]}, {"site": "F", "mean": -2.52, "tensor": [[-2.97, 0, -1.04], [0, -3.29, 0], [-1.61, 0, -1.31]]}]}, "ground_state": {"method": "r²SCAN", "program": "dft", "energy_above_hull_meV_per_atom": 56, "magnetic_order": "none"}, "notes_on_the_results": {"notes": ["Where the gap without exact exchange is narrow or closed, as it is here, HSE06's electronic permittivity can be far off. In our test on PbS, as HSE06 relaxed it, it was 24% too low.", "Spin–orbit coupling more than halves the gap in r²SCAN, so these values, which leave it out, may be far off.", "The remaining notes are on the crystal's structure and ground state.", "The crystal's relaxation moved far from the starting structure."]}, "run_times": {"this_property": ["HSE06 single point (14 atoms, 30 k-points): 36 s on 16 vCPUs (Intel Xeon).", "HSE06 DFPT permittivity and Born charges with their ground state (14 atoms, 30 k-points, further k-points of its own for the field's response): 9.0 min on 32 vCPUs (AMD EPYC).", "Together these used 4.9 vCPU-hours."]}}